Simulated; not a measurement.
{"material": "Sn(100) on Si₃N₄(10−10) (β-silicon nitride structure)", "family": "metal films on covalent crystals", "design": {"metal": "Sn(100)", "substrate": "Si3N4(10-10)"}, "interface": "Sn(100) on Si₃N₄(10−10) (β-silicon nitride structure)", "metal_structure": "β-tin", "model": "A clean film on a clean face, at 0 K. It is strained to a common cell with at least six of its atoms to a layer, and never to a smaller one or a multiple of that, even where the two lattices match, so it usually meets the face at many different sites. The work of adhesion is the work to part them, or twice the metal's surface energy if that is less. The contact angle follows from it by the Young–Dupré equation.", "method": "r²SCAN+rVV10 with PAW at 450 eV, in the DFT code. The learned potential PET-MAD searched for the face's reconstruction and the film's placing, and DFT relaxed the lowest that it found, with the ceramic's lower half held and the film's outer layers rigid. There is no dipole correction. Each material's crystal and surface energy, and an insulator's band edges, were calculated once beforehand, and aren't among this design's timed runs.", "check_against_measurements": {"summary": "This method failed its check. The work of adhesion was compared with published wetting, mostly read at second hand. Nearly all is of liquid drops, whose works were divided by 0.78, the median ratio of the liquids' measured tensions to the calculated surface energies. On 27 pairs, changes were 0.65 J/m² off, where 0.45 was allowed and predicting none gives 0.61, and the values were 0.7 J/m² too high on average, perhaps because the measured faces were oxidised. Changes of metal on one crystal were 0.44 off, against 0.70, and changes of crystal 0.92, against 0.36. The angle was not scored, and the height and the barrier are unchecked. Only six of the listed crystals were compared, and no film of Sb, Bi or a compound.", "properties": {}}, "caution": "Some of these results are doubtful; see the notes after them.", "work_of_adhesion_J_per_m2": 1.19, "work_to_part_J_per_m2": 1.54, "work_to_part_before_sides_relax_J_per_m2": 2.84, "work_to_part_by_PET_MAD_J_per_m2": 0.29, "given_back_as_sides_relax_J_per_m2": {"film": 0.45, "ceramic": 0.86}, "contact_angle_degrees": 0, "metal_surface_energy_J_per_m2": 0.59, "ceramic_surface_energy_mean_of_both_faces_J_per_m2": 2.86, "first_layer_above_highest_ceramic_atom_angstrom": 2.23, "first_layer_to_nearest_ceramic_atom": {"Sn–Si": {"least_angstrom": 2.65, "mean_angstrom": 3.12, "film_atoms": 10, "film_atoms_near_the_least": 4, "near_means_within_angstrom": 0.35}, "Sn–N": {"least_angstrom": 2.14, "mean_angstrom": 2.95, "film_atoms": 10, "film_atoms_near_the_least": 4, "near_means_within_angstrom": 0.35}}, "in_the_top_angstrom_of_a_cell_of_the_bare_face": "3 N and 3 Si", "area_angstrom2": 88.2, "film_principal_strains": [-0.0101, -0.0371], "angle_as_laid_between_film_shortest_in_plane_bond_and_face_shortest_repeat_degrees": 14.7, "k_mesh": [4, 2, 1], "electron_barrier_with_HSE06_edges_eV": 3.58, "ceramic_HSE06_gap_on_its_mesh_eV": 5.77, "barrier_range_over_the_middle_atoms_eV": 0.9, "barrier_definition": "The bulk's HSE06 conduction edge, lined up on the electrostatic potential at the slab's middle atoms, less the slab's r²SCAN+rVV10 Fermi level. The range is the span of those atoms' line-ups. That span is between single sites of a thin, relaxed slab, and isn't the mean's error. In 173 test designs the innermost atoms alone moved the mean by at most about 0.25 eV.", "bulk_HSE06_and_r2SCAN_edges_seconds_on_16_CPUs": 40, "structure_relaxed_by_PET_MAD": {"cell_angstrom": [[0.0, 5.808, 0.0], [-15.19, 0.0, 0.0], [0.0, 0.0, 34.323]], "elements": ["Si", "Si", "Si", "Si", "N", "N", "N", "N", "N", "N", "N", "N", "N", "N", "N", "N", "Si", "Si", "Si", "Si", "Si", "Si", "Si", "Si", "N", "N", "N", "N", "N", "N", "N", "N", "Si", "Si", "Si", "Si", "Si", "Si", "Si", "Si", "N", "N", "N", "N", "N", "N", "N", "N", "N", "N", "N", "N", "Si", "Si", "Si", "Si", "Si", "Si", "Si", "Si", "N", "N", "N", "N", "N", "N", "N", "N", "N", "N", "N", "N", "Si", "Si", "Si", "Si", "Si", "Si", "Si", "Si", "N", "N", "N", "N", "N", "N", "N", "N", "Si", "Si", "Si", "Si", "Si", "Si", "Si", "Si", "N", "N", "N", "N", "N", "N", "N", "N", "N", "N", "N", "N", "Si", "Si", "Si", "Si", "Sn", "Sn", "Sn", "Sn", "Sn", "Sn", "Sn", "Sn", "Sn", "Sn", "Sn", "Sn", "Sn", "Sn", "Sn", "Sn", "Sn", "Sn", "Sn", "Sn", "Sn", "Sn", "Sn", "Sn", "Sn", "Sn", "Sn", "Sn", "Sn", "Sn", "Sn", "Sn", "Sn", "Sn", "Sn", "Sn", "Sn", "Sn", "Sn", "Sn"], "positions_angstrom": [[-6.897, 0.726, 6.013], [-14.492, 0.726, 6.013], [-6.897, 3.63, 6.013], [-14.492, 3.63, 6.013], [-3.353, 2.177, 5.623], [-10.948, 2.177, 5.623], [-3.353, 5.081, 5.623], [-10.948, 5.081, 5.623], [-6.223, 2.178, 5.5], [-13.818, 2.178, 5.5], [-6.223, 5.082, 5.5], [-13.818, 5.082, 5.5], [-0.947, 0.726, 6.26], [-8.542, 0.726, 6.26], [-0.947, 3.63, 6.26], [-8.542, 3.63, 6.26], [-1.952, 2.178, 6.452], [-9.547, 2.178, 6.452], [-1.952, 5.082, 6.452], [-9.547, 5.082, 6.452], [-4.714, 2.178, 6.474], [-12.309, 2.178, 6.474], [-4.714, 5.082, 6.474], [-12.309, 5.082, 6.474], [-5.263, 0.726, 7.446], [-12.858, 0.726, 7.446], [-5.263, 3.63, 7.446], [-12.858, 3.63, 7.446], [-2.349, 2.178, 8.165], [-9.944, 2.178, 8.165], [-2.349, 5.082, 8.165], [-9.944, 5.082, 8.165], [-2.426, 0.726, 9.063], [-10.021, 0.726, 9.063], [-2.426, 3.63, 9.063], [-10.021, 3.63, 9.063], [-5.419, 0.726, 9.233], [-13.014, 0.726, 9.233], [-5.419, 3.63, 9.233], [-13.014, 3.63, 9.233], [-6.279, 2.178, 9.655], [-13.874, 2.178, 9.655], [-6.279, 5.082, 9.655], [-13.874, 5.082, 9.655], [-1.037, 0.726, 10.09], [-8.632, 0.726, 10.09], [-1.037, 3.63, 10.09], [-8.632, 3.63, 10.09], [-3.875, 0.726, 10.01], [-11.47, 0.726, 10.01], [-3.875, 3.63, 10.01], [-11.47, 3.63, 10.01], [-0.212, 2.178, 10.495], [-7.807, 2.178, 10.495], [-0.212, 5.082, 10.495], [-7.807, 5.082, 10.495], [-3.65, 0.725, 11.707], [-11.254, 0.725, 11.717], [-3.646, 3.629, 11.71], [-11.255, 3.629, 11.718], [-15.159, 2.179, 12.233], [-7.576, 2.181, 12.228], [-15.159, 5.085, 12.233], [-7.576, 5.084, 12.227], [-2.836, 2.174, 12.181], [-10.433, 2.178, 12.197], [-2.836, 5.085, 12.181], [-10.433, 5.081, 12.197], [-5.173, 0.725, 12.57], [-12.763, 0.725, 12.604], [-5.172, 3.629, 12.569], [-12.763, 3.629, 12.609], [-6.03, 2.177, 12.946], [-13.626, 2.176, 12.996], [-6.03, 5.08, 12.946], [-13.626, 5.082, 12.996], [-1.42, 2.18, 13.153], [-9.016, 2.177, 13.162], [-1.42, 5.076, 13.153], [-9.016, 5.08, 13.162], [-1.44, 0.724, 14.099], [-9.033, 0.724, 14.116], [-1.48, 3.628, 14.082], [-9.033, 3.628, 14.119], [-6.244, 2.177, 14.753], [-13.813, 2.173, 14.821], [-6.246, 5.08, 14.752], [-13.813, 5.084, 14.822], [-6.772, 0.724, 15.658], [-14.383, 0.725, 15.756], [-6.781, 3.629, 15.662], [-14.386, 3.629, 15.766], [-1.99, 0.726, 15.733], [-9.588, 0.725, 15.762], [-1.951, 3.63, 15.754], [-9.583, 3.629, 15.768], [-2.962, 2.178, 15.952], [-10.558, 2.177, 15.985], [-2.961, 5.081, 15.954], [-10.558, 5.082, 15.985], [-5.294, 0.723, 16.678], [-12.888, 0.724, 16.754], [-5.295, 3.627, 16.674], [-12.874, 3.627, 16.747], [-0.589, 0.731, 16.653], [-8.132, 0.73, 16.61], [-0.564, 3.635, 16.635], [-8.132, 3.634, 16.623], [-4.617, 2.176, 16.164], [-12.232, 2.174, 16.198], [-4.616, 5.078, 16.167], [-12.233, 5.08, 16.198], [-7.928, 6.542, 18.853], [-10.667, 6.543, 19.864], [-13.672, 6.54, 20.176], [-16.288, 6.544, 18.919], [-20.336, 6.542, 20.302], [-7.8, 3.636, 18.924], [-10.548, 3.638, 20.238], [-13.754, 3.637, 20.245], [-16.913, 3.639, 19.776], [-19.973, 3.639, 20.032], [-5.866, 3.641, 22.878], [-8.863, 3.645, 22.867], [-11.964, 3.644, 22.972], [-15.03, 3.642, 22.974], [-18.009, 3.641, 22.7], [-6.64, 6.544, 22.884], [-9.629, 6.547, 22.673], [-12.608, 6.547, 23.032], [-15.692, 6.545, 22.791], [-18.679, 6.544, 22.951], [-7.338, 6.546, 25.89], [-10.376, 6.546, 25.89], [-13.414, 6.546, 25.89], [-16.452, 6.546, 25.89], [-19.49, 6.546, 25.89], [-8.098, 3.642, 25.89], [-11.136, 3.642, 25.89], [-14.174, 3.642, 25.89], [-17.212, 3.642, 25.89], [-20.25, 3.642, 25.89], [-5.819, 3.642, 28.823], [-8.857, 3.642, 28.823], [-11.895, 3.642, 28.823], [-14.933, 3.642, 28.823], [-17.971, 3.642, 28.823], [-6.578, 6.546, 28.823], [-9.616, 6.546, 28.823], [-12.654, 6.546, 28.823], [-15.692, 6.546, 28.823], [-18.731, 6.546, 28.823]]}, "structure_relaxed_by_DFT": {"cell_angstrom": [[0.0, 5.808, 0.0], [-15.19, 0.0, 0.0], [0.0, 0.0, 34.323]], "elements": ["Si", "Si", "Si", "Si", "N", "N", "N", "N", "N", "N", "N", "N", "N", "N", "N", "N", "Si", "Si", "Si", "Si", "Si", "Si", "Si", "Si", "N", "N", "N", "N", "N", "N", "N", "N", "Si", "Si", "Si", "Si", "Si", "Si", "Si", "Si", "N", "N", "N", "N", "N", "N", "N", "N", "N", "N", "N", "N", "Si", "Si", "Si", "Si", "Si", "Si", "Si", "Si", "N", "N", "N", "N", "N", "N", "N", "N", "N", "N", "N", "N", "Si", "Si", "Si", "Si", "Si", "Si", "Si", "Si", "N", "N", "N", "N", "N", "N", "N", "N", "Si", "Si", "Si", "Si", "Si", "Si", "Si", "Si", "N", "N", "N", "N", "N", "N", "N", "N", "N", "N", "N", "N", "Si", "Si", "Si", "Si", "Sn", "Sn", "Sn", "Sn", "Sn", "Sn", "Sn", "Sn", "Sn", "Sn", "Sn", "Sn", "Sn", "Sn", "Sn", "Sn", "Sn", "Sn", "Sn", "Sn", "Sn", "Sn", "Sn", "Sn", "Sn", "Sn", "Sn", "Sn", "Sn", "Sn", "Sn", "Sn", "Sn", "Sn", "Sn", "Sn", "Sn", "Sn", "Sn", "Sn"], "positions_angstrom": [[-6.897, 0.726, 6.013], [-14.492, 0.726, 6.013], [-6.897, 3.63, 6.013], [-14.492, 3.63, 6.013], [-3.353, 2.177, 5.623], [-10.948, 2.177, 5.623], [-3.353, 5.081, 5.623], [-10.948, 5.081, 5.623], [-6.223, 2.178, 5.5], [-13.818, 2.178, 5.5], [-6.223, 5.082, 5.5], [-13.818, 5.082, 5.5], [-0.947, 0.726, 6.26], [-8.542, 0.726, 6.26], [-0.947, 3.63, 6.26], [-8.542, 3.63, 6.26], [-1.952, 2.178, 6.452], [-9.547, 2.178, 6.452], [-1.952, 5.082, 6.452], [-9.547, 5.082, 6.452], [-4.714, 2.178, 6.474], [-12.309, 2.178, 6.474], [-4.714, 5.082, 6.474], [-12.309, 5.082, 6.474], [-5.263, 0.726, 7.446], [-12.858, 0.726, 7.446], [-5.263, 3.63, 7.446], [-12.858, 3.63, 7.446], [-2.349, 2.178, 8.165], [-9.944, 2.178, 8.165], [-2.349, 5.082, 8.165], [-9.944, 5.082, 8.165], [-2.426, 0.726, 9.063], [-10.021, 0.726, 9.063], [-2.426, 3.63, 9.063], [-10.021, 3.63, 9.063], [-5.419, 0.726, 9.233], [-13.014, 0.726, 9.233], [-5.419, 3.63, 9.233], [-13.014, 3.63, 9.233], [-6.279, 2.178, 9.655], [-13.874, 2.178, 9.655], [-6.279, 5.082, 9.655], [-13.874, 5.082, 9.655], [-1.037, 0.726, 10.09], [-8.632, 0.726, 10.09], [-1.037, 3.63, 10.09], [-8.632, 3.63, 10.09], [-3.875, 0.726, 10.01], [-11.47, 0.726, 10.01], [-3.875, 3.63, 10.01], [-11.47, 3.63, 10.01], [-0.212, 2.178, 10.495], [-7.807, 2.178, 10.495], [-0.212, 5.082, 10.495], [-7.807, 5.082, 10.495], [-3.635, 0.721, 11.734], [-11.236, 0.719, 11.724], [-3.633, 3.625, 11.734], [-11.235, 3.623, 11.724], [-15.207, 2.173, 12.229], [-7.6, 2.174, 12.198], [-15.206, 5.077, 12.227], [-7.603, 5.079, 12.2], [-2.814, 2.172, 12.226], [-10.415, 2.17, 12.197], [-2.813, 5.077, 12.224], [-10.416, 5.076, 12.2], [-5.206, 0.72, 12.439], [-12.809, 0.716, 12.421], [-5.206, 3.624, 12.437], [-12.809, 3.62, 12.418], [-6.035, 2.173, 12.896], [-13.623, 2.168, 12.899], [-6.036, 5.076, 12.897], [-13.623, 5.071, 12.898], [-1.414, 2.169, 13.272], [-9.002, 2.17, 13.209], [-1.412, 5.075, 13.268], [-9.005, 5.077, 13.216], [-1.45, 0.715, 14.242], [-9.044, 0.724, 14.159], [-1.459, 3.624, 14.235], [-9.054, 3.618, 14.15], [-6.269, 2.17, 14.595], [-13.736, 2.164, 14.621], [-6.269, 5.071, 14.596], [-13.737, 5.063, 14.619], [-6.306, 0.716, 15.54], [-13.82, 0.708, 15.565], [-6.31, 3.62, 15.547], [-13.829, 3.614, 15.574], [-1.538, 0.717, 16.006], [-9.176, 0.726, 15.89], [-1.557, 3.625, 15.993], [-9.189, 3.628, 15.875], [-2.393, 2.168, 16.478], [-10.036, 2.176, 16.357], [-2.403, 5.074, 16.506], [-10.042, 5.081, 16.296], [-4.796, 0.693, 16.403], [-12.418, 0.694, 16.634], [-4.797, 3.594, 16.412], [-12.431, 3.605, 16.648], [0.046, 0.733, 16.615], [-7.629, 0.755, 16.599], [0.021, 3.64, 16.608], [-7.649, 3.661, 16.586], [-4.047, 2.141, 16.97], [-11.586, 2.151, 17.096], [-4.069, 5.049, 16.986], [-11.565, 5.05, 17.099], [-7.605, 6.761, 18.736], [-11.515, 7.772, 19.766], [-14.439, 6.604, 18.651], [-16.979, 7.307, 19.891], [-20.127, 4.815, 19.572], [-7.769, 3.847, 18.718], [-10.618, 4.882, 19.581], [-14.599, 3.7, 18.666], [-17.129, 4.408, 20.21], [-19.88, 1.925, 19.536], [-6.59, 4.694, 22.255], [-9.752, 4.696, 22.772], [-12.62, 4.604, 21.859], [-15.494, 4.633, 22.646], [-18.792, 4.666, 22.772], [-7.058, 7.588, 22.612], [-9.962, 7.602, 22.362], [-13.076, 7.514, 22.463], [-16.089, 7.537, 22.621], [-19.248, 7.576, 22.49], [-7.734, 7.542, 25.529], [-10.772, 7.542, 25.529], [-13.81, 7.542, 25.529], [-16.848, 7.542, 25.529], [-19.886, 7.542, 25.529], [-8.494, 4.638, 25.529], [-11.532, 4.638, 25.529], [-14.57, 4.638, 25.529], [-17.608, 4.638, 25.529], [-20.646, 4.638, 25.529], [-6.215, 4.638, 28.463], [-9.253, 4.638, 28.463], [-12.292, 4.638, 28.463], [-15.33, 4.638, 28.463], [-18.368, 4.638, 28.463], [-6.975, 7.542, 28.463], [-10.013, 7.542, 28.463], [-13.051, 7.542, 28.463], [-16.089, 7.542, 28.463], [-19.127, 7.542, 28.463]]}, "work_of_adhesion_is_capped": "The calculated work to part is larger than the metal's own work of cohesion, so the work of adhesion is the latter. The work to part is the interface's, and a margin of under about 0.1 J/m² doesn't settle which would break first.", "notes_on_the_results": {"warnings": ["The first layer's atoms have moved sideways against one another by 1.1 Å in rms, so that layer has turned or rearranged under the rest of the film, and the results are for that structure. In PET-MAD this placing takes 0.29 J/m² to part, against a median of 0.77 for all 16.", "The first layer has been pulled out of shape. For 2 of its 10 Sn, the nearest atom of the film's other layers is 4.00 to 4.15 Å away, against 3.03 Å as it was laid. Parting the film just behind that layer wasn't calculated.", "The ceramic's top, from which the height is taken, is at its highest Si, and 0.41 Å above the bare face's. Of the atoms in its outer 1 Å, 6 of 12 Si have risen by 0.17 to 0.99 Å, 4 of 12 N have risen by 0.15 to 0.46 Å, 4 of 12 Si have sunk by 0.14 to 0.18 Å and 2 of 12 N have sunk by 0.28 to 0.29 Å. The rest have kept their heights within 0.1 Å."]}, "run_times": ["search of a film's placings with PET-MAD (152 atoms): 178 s on 16 vCPUs (Intel Xeon).", "r²SCAN+rVV10 relaxation of a slab, 8 runs (40 to 152 atoms): 34 to 3,720 s each on 16 vCPUs (AMD EPYC, Intel Xeon).", "r²SCAN+rVV10 levels of a slab (152 atoms): 288 s on 16 vCPUs (Intel Xeon)."]}